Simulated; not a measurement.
{"formula": "BaNb4O11", "space_group": "P6_322", "property": "infrared spectrum", "method": {"name": "r²SCAN, from the harmonic vibrations at Γ and the Born charges", "program": "dft", "known_error": "In our tests of r²SCAN on 200 measured infrared and Raman lines of 41 crystals, half of the frequencies were within 1.6% and nine in ten within 7%, soft ones worst, but no intensity was compared with a measurement."}, "notes": ["By symmetry, the optical modes are 6A1 + 16E2, seen in Raman spectra alone; 9A2, seen in infrared spectra alone; 15E1, seen in both Raman and infrared spectra; and 8B1 + 8B2, seen in neither.", "Only a few kinds of bond are examined in naming a mode's motion, so it may also stretch others.", "The lines are at their harmonic, transverse frequencies. Stability away from Γ wasn't calculated. Intensities are areas, averaged over directions and for a mole of the formula as it's written. A relative one has the largest as 100, and is null where symmetry forbids the line. Brackets give the direction of the field that is absorbed. Only the main shares of the kinetic energy are given.", "The remaining notes are on the crystal's structure and ground state.", "In a wide-gap oxide of Ti, V, Nb, Ta, Mo or W, the gap in r²SCAN is typically 0 to 15% below the measured edge of absorption, by our tests."], "caution": "Some of these results are doubtful; see the notes after them.", "values": {"infrared_active_lines": 24, "strongest_line_cm-1": 41, "its_intensity_km_per_mol": 5752, "total_intensity_km_per_mol": 37453, "highest_polar_longitudinal_frequency_cm-1": 854, "lines": [{"frequency_cm-1": 41, "symmetry": "A2 (∥ c)", "relative_intensity": 100, "raman_active": false, "kinetic_energy": "Nb 61%, O 20%, Ba 19%"}, {"frequency_cm-1": 75, "symmetry": "E2", "relative_intensity": null, "raman_active": true, "kinetic_energy": "Nb 91%"}, {"frequency_cm-1": 80, "symmetry": "E1 (⊥ c)", "relative_intensity": 92, "raman_active": true, "kinetic_energy": "Nb 55%, Ba 27%, O 18%"}, {"frequency_cm-1": 95, "symmetry": "E2", "relative_intensity": null, "raman_active": true, "kinetic_energy": "Ba 65%, Nb 27%"}, {"frequency_cm-1": 113, "symmetry": "E1 (⊥ c)", "relative_intensity": 0, "raman_active": true, "kinetic_energy": "Nb 96%"}, {"frequency_cm-1": 126, "symmetry": "E2", "relative_intensity": null, "raman_active": true, "kinetic_energy": "O 76%, Nb 20%"}, {"frequency_cm-1": 134, "symmetry": "B1", "relative_intensity": null, "raman_active": false, "kinetic_energy": "Ba 94%"}, {"frequency_cm-1": 144, "symmetry": "E1 (⊥ c)", "relative_intensity": 61, "raman_active": true, "kinetic_energy": "O 50%, Ba 38%"}, {"frequency_cm-1": 171, "symmetry": "A2 (∥ c)", "relative_intensity": 63, "raman_active": false, "kinetic_energy": "Ba 55%, O 41%"}, {"frequency_cm-1": 180, "symmetry": "B2", "relative_intensity": null, "raman_active": false, "kinetic_energy": "Nb 58%, O 42%"}, {"frequency_cm-1": 189, "symmetry": "E2", "relative_intensity": null, "raman_active": true, "kinetic_energy": "Nb 61%, Ba 20%, O 20%"}, {"frequency_cm-1": 197, "symmetry": "E1 (⊥ c)", "relative_intensity": 0, "raman_active": true, "kinetic_energy": "O 97%"}, {"frequency_cm-1": 198, "symmetry": "E2", "relative_intensity": null, "raman_active": true, "kinetic_energy": "O 92%"}, {"frequency_cm-1": 201, "symmetry": "A2 (∥ c)", "relative_intensity": 0, "raman_active": false, "kinetic_energy": "O 100%"}, {"frequency_cm-1": 208, "symmetry": "B2", "relative_intensity": null, "raman_active": false, "kinetic_energy": "O 99%"}, {"frequency_cm-1": 208, "symmetry": "B1", "relative_intensity": null, "raman_active": false, "kinetic_energy": "Nb 67%, O 32%"}, {"frequency_cm-1": 215, "symmetry": "A1", "relative_intensity": null, "raman_active": true, "kinetic_energy": "Nb 64%, O 36%"}, {"frequency_cm-1": 226, "symmetry": "E2", "relative_intensity": null, "raman_active": true, "kinetic_energy": "O 50%, Nb 47%"}, {"frequency_cm-1": 230, "symmetry": "E1 (⊥ c)", "relative_intensity": 40, "raman_active": true, "kinetic_energy": "O 54%, Nb 34%"}, {"frequency_cm-1": 233, "symmetry": "B1", "relative_intensity": null, "raman_active": false, "kinetic_energy": "O 78%, Nb 22%"}, {"frequency_cm-1": 246, "symmetry": "A1", "relative_intensity": null, "raman_active": true, "kinetic_energy": "O 75%, Nb 25%"}, {"frequency_cm-1": 261, "symmetry": "E2", "relative_intensity": null, "raman_active": true, "kinetic_energy": "O 63%, Nb 35%"}, {"frequency_cm-1": 263, "symmetry": "E1 (⊥ c)", "relative_intensity": 48, "raman_active": true, "kinetic_energy": "O 76%, Nb 23%"}, {"frequency_cm-1": 275, "symmetry": "B2", "relative_intensity": null, "raman_active": false, "kinetic_energy": "Nb 95%"}, {"frequency_cm-1": 280, "symmetry": "A2 (∥ c)", "relative_intensity": 12, "raman_active": false, "kinetic_energy": "Nb 90%"}, {"frequency_cm-1": 292, "symmetry": "B1", "relative_intensity": null, "raman_active": false, "kinetic_energy": "Nb 85%"}, {"frequency_cm-1": 311, "symmetry": "E1 (⊥ c)", "relative_intensity": 6, "raman_active": true, "kinetic_energy": "Nb 52%, O 48%"}, {"frequency_cm-1": 316, "symmetry": "E2", "relative_intensity": null, "raman_active": true, "kinetic_energy": "O 78%, Nb 22%"}, {"frequency_cm-1": 321, "symmetry": "E2", "relative_intensity": null, "raman_active": true, "kinetic_energy": "O 57%, Nb 43%"}, {"frequency_cm-1": 340, "symmetry": "A2 (∥ c)", "relative_intensity": 26, "raman_active": false, "kinetic_energy": "O 97%"}, {"frequency_cm-1": 350, "symmetry": "B1", "relative_intensity": null, "raman_active": false, "kinetic_energy": "O 97%"}, {"frequency_cm-1": 355, "symmetry": "B2", "relative_intensity": null, "raman_active": false, "kinetic_energy": "O 87%"}, {"frequency_cm-1": 356, "symmetry": "E1 (⊥ c)", "relative_intensity": 1, "raman_active": true, "kinetic_energy": "O 83%, Nb 17%"}, {"frequency_cm-1": 372, "symmetry": "A1", "relative_intensity": null, "raman_active": true, "kinetic_energy": "O 99%"}, {"frequency_cm-1": 373, "symmetry": "E2", "relative_intensity": null, "raman_active": true, "kinetic_energy": "O 92%", "motion": "stretches Nb–O"}, {"frequency_cm-1": 377, "symmetry": "E1 (⊥ c)", "relative_intensity": 57, "raman_active": true, "kinetic_energy": "O 96%", "motion": "stretches Nb–O"}, {"frequency_cm-1": 392, "symmetry": "A2 (∥ c)", "relative_intensity": 43, "raman_active": false, "kinetic_energy": "Nb 65%, O 34%"}, {"frequency_cm-1": 407, "symmetry": "E1 (⊥ c)", "relative_intensity": 39, "raman_active": true, "kinetic_energy": "O 74%, Nb 26%", "motion": "stretches Nb–O"}, {"frequency_cm-1": 412, "symmetry": "E2", "relative_intensity": null, "raman_active": true, "kinetic_energy": "O 71%, Nb 29%"}, {"frequency_cm-1": 417, "symmetry": "A2 (∥ c)", "relative_intensity": 6, "raman_active": false, "kinetic_energy": "O 95%"}, {"frequency_cm-1": 433, "symmetry": "E2", "relative_intensity": null, "raman_active": true, "kinetic_energy": "O 98%", "motion": "stretches Nb–O"}, {"frequency_cm-1": 441, "symmetry": "B2", "relative_intensity": null, "raman_active": false, "kinetic_energy": "O 93%"}, {"frequency_cm-1": 442, "symmetry": "E1 (⊥ c)", "relative_intensity": 7, "raman_active": true, "kinetic_energy": "O 98%"}, {"frequency_cm-1": 464, "symmetry": "B1", "relative_intensity": null, "raman_active": false, "kinetic_energy": "O 89%"}, {"frequency_cm-1": 467, "symmetry": "A1", "relative_intensity": null, "raman_active": true, "kinetic_energy": "O 90%"}, {"frequency_cm-1": 472, "symmetry": "E2", "relative_intensity": null, "raman_active": true, "kinetic_energy": "O 95%", "motion": "stretches Nb–O"}, {"frequency_cm-1": 477, "symmetry": "B1", "relative_intensity": null, "raman_active": false, "kinetic_energy": "O 99%"}, {"frequency_cm-1": 500, "symmetry": "A2 (∥ c)", "relative_intensity": 12, "raman_active": false, "kinetic_energy": "O 81%, Nb 19%", "motion": "stretches Nb–O"}, {"frequency_cm-1": 502, "symmetry": "E1 (⊥ c)", "relative_intensity": 7, "raman_active": true, "kinetic_energy": "O 83%, Nb 17%", "motion": "stretches Nb–O"}, {"frequency_cm-1": 524, "symmetry": "B2", "relative_intensity": null, "raman_active": false, "kinetic_energy": "O 94%", "motion": "stretches Nb–O"}, {"frequency_cm-1": 537, "symmetry": "A2 (∥ c)", "relative_intensity": 1, "raman_active": false, "kinetic_energy": "O 99%", "motion": "stretches Nb–O"}, {"frequency_cm-1": 542, "symmetry": "A1", "relative_intensity": null, "raman_active": true, "kinetic_energy": "O 100%"}, {"frequency_cm-1": 559, "symmetry": "E1 (⊥ c)", "relative_intensity": 16, "raman_active": true, "kinetic_energy": "O 97%", "motion": "stretches Nb–O"}, {"frequency_cm-1": 559, "symmetry": "B2", "relative_intensity": null, "raman_active": false, "kinetic_energy": "O 89%"}, {"frequency_cm-1": 560, "symmetry": "E2", "relative_intensity": null, "raman_active": true, "kinetic_energy": "O 96%", "motion": "stretches Nb–O"}, {"frequency_cm-1": 578, "symmetry": "E1 (⊥ c)", "relative_intensity": 2, "raman_active": true, "kinetic_energy": "O 99%", "motion": "stretches Nb–O"}, {"frequency_cm-1": 589, "symmetry": "E2", "relative_intensity": null, "raman_active": true, "kinetic_energy": "O 99%", "motion": "stretches Nb–O"}, {"frequency_cm-1": 809, "symmetry": "B1", "relative_intensity": null, "raman_active": false, "kinetic_energy": "O 92%", "motion": "stretches Nb–O"}, {"frequency_cm-1": 822, "symmetry": "E1 (⊥ c)", "relative_intensity": 13, "raman_active": true, "kinetic_energy": "O 100%", "motion": "stretches Nb–O"}, {"frequency_cm-1": 825, "symmetry": "E2", "relative_intensity": null, "raman_active": true, "kinetic_energy": "O 99%", "motion": "stretches Nb–O"}, {"frequency_cm-1": 862, "symmetry": "A1", "relative_intensity": null, "raman_active": true, "kinetic_energy": "O 100%", "motion": "stretches Nb–O"}, {"frequency_cm-1": 870, "symmetry": "B2", "relative_intensity": null, "raman_active": false, "kinetic_energy": "O 91%", "motion": "stretches Nb–O"}]}, "structure": {"cell": {"a": 6.335, "c": 12.458}, "sites": [["Ba", "2c", "1/3", "2/3", 0.25], ["Nb", "2d", "1/3", "2/3", 0.75], ["Nb", "6g", 0.6474, 0, 0], ["O", "4f", "1/3", "2/3", 0.0329], ["O", "6g", 0.2405, 0, 0], ["O", "12i", 0.0716, 0.437, 0.6519]], "relaxed_in": "r²SCAN", "starting_structure": "a calculated one from the Materials Project"}, "ground_state": {"method": "r²SCAN", "program": "dft", "energy_above_hull_meV_per_atom": 22, "magnetic_order": "none"}, "notes_on_the_results": {"notes": ["The second strongest line, at 80 cm⁻¹, is 92% as strong as the strongest, so a small error could make them change places.", "The Born charges, as means over directions and each element's atoms, are 2.72 for Ba, 7.93 for Nb and −3.13 for O. A line's dipole needn't follow from the mean Born charges, since their principal values run from 6.30 to 11.82 for Nb and from −6.49 to −0.99 for O.", "The polar mode at 41 cm⁻¹ is so soft that a small error in the forces would move it far.", "In this method a strain lowers the structure's energy, so it is mechanically unstable, and these values are for it undistorted."]}, "run_times": {"this_property": ["r²SCAN DFPT Γ-point phonons, permittivity and Born charges with their ground state (32 atoms, 32 k-points, further k-points of its own for the field's response): 1.8 min on 16 vCPUs (AMD EPYC).", "r²SCAN DFPT Γ-point phonons with their ground state (32 atoms, 108 k-points): 6.5 min on 16 vCPUs (AMD EPYC).", "Together these used 2.2 vCPU-hours."]}}